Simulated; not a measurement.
{"formula": "Sc5Ni2Ag", "space_group": "I4/mcm", "property": "relaxed structure and formation energy", "method": {"name": "r²SCAN", "program": "dft", "known_error": "On alloys and other crystals with few anions or none in our tests, it missed measured formation enthalpies by 0.05 eV per atom and volumes by 1.5% on average. Its competing phases and elements may have used any of our builds. Put on one zero, their energies agreed within 0.13 meV per atom in nine of ten, but about one magnetic run in fifty ended in another state."}, "notes": ["A learned potential took the relaxation's first steps, and DFT finished it. No distortion of lower symmetry was looked for, except any that an order of spins or orbitals brings, so the crystal may be unstable against one.", "The hull is built from a list of measured and predicted phases of these elements, in the same method. Most of those were relaxed by a learned potential and then loosely by DFT, which in a few left the potential's cell as it was.", "In our tests the cohesive energies of 22 transition metals missed by 0.4 eV per atom on average, and a compound carries its elements' errors in proportion.", "The states at the Fermi level are averaged over about 0.1 eV.", "A label such as Sc1 counts that element's sites, in the structure's order.", "The formation energy is relative to hcp Sc (ferromagnetic in r²SCAN, unlike the real metal; the moments lower that metal by about 40 meV per Sc atom), ferromagnetic fcc Ni and fcc Ag.", "Our list of phases has no other structure of this formula, so none was compared."], "caution": "Some of these results are doubtful; see the notes after them.", "structure": {"cell": {"a": 7.196, "c": 11.977}, "sites": [["Sc", "4c", 0, 0, 0], ["Sc", "16l", 0.1592, 0.6592, 0.1367], ["Ni", "8h", 0.3697, 0.8697, 0], ["Ag", "4a", 0, 0, 0.25]], "relaxed_in": "r²SCAN", "before_relaxation": {"source": "a calculated one from the Alexandria database", "space_group": "I4/mcm", "cell": {"a": 7.224, "c": 12.045}, "sites": [["Sc", "4c", 0, 0, 0], ["Sc", "16l", 0.1587, 0.6587, 0.1374], ["Ni", "8h", 0.369, 0.869, 0], ["Ag", "4a", 0, 0, 0.25]]}}, "values": {"formation_energy_eV_per_atom": -0.311, "energy_above_hull_meV_per_atom": 28, "cohesive_energy_eV_per_atom": 4.35, "band_gap_eV": 0.0, "states_at_fermi_level_per_eV_per_atom": 0.85, "unenhanced_sommerfeld_coefficient_mJ_per_K2_per_mol_of_atoms": 2.01, "density_g_per_cm3": 4.82, "volume_Å3_per_atom": 19.38, "magnetic_order": "ferromagnetic", "kind_of_order_is_decided_in_this_method": false, "net_moment_μB_per_formula_unit": 0.56, "dimensions_of_bonding": 3, "is_polar": false, "nearest_neighbours_Å": {"Ni–Ni": 2.65, "Sc–Ni": 2.66, "Sc–Ag": 2.99}, "neighbours": {"Sc1": "4 Ni at 2.82 Å, 2 Ag at 2.99 Å and 8 Sc at 3.16 Å", "Sc2": "3 Ni (2 at 2.66 and 1 at 2.70 Å), 2 Ag at 3.03 Å and 7 Sc at 3.16 to 3.55 Å", "Ni": "1 Ni at 2.65 Å and 8 Sc (4 at 2.66, 2 at 2.70 and 2 at 2.82 Å)", "Ag": "10 Sc (2 at 2.99 and 8 at 3.03 Å)"}, "lowest_mixture_of_other_formulas": [{"formula": "Sc4NiAg", "space_group": "F-43m", "share_of_atoms": 0.75, "formation_energy_eV_per_atom": -0.297, "structure_is_from": "Alexandria"}, {"formula": "ScNi", "space_group": "Pm-3m", "share_of_atoms": 0.25, "formation_energy_eV_per_atom": -0.466, "structure_is_from": "the Materials Project"}], "energy_above_that_mixture_meV_per_atom": 28}, "notes_on_the_results": {"notes": ["The magnetic order is undecided, since a rougher run with opposed spins, which are slight within the atomic spheres, ended near or below parallel spins and wasn't followed up. DFT often gives a metal weak moments that the real one lacks, so this one's may not be real."]}, "run_times": {"relaxation_and_ground_state": ["The learned potential PET-OMat, first guess at the structure, which DFT may not use (16 atoms): 9 s on 4 vCPUs (AMD EPYC).", "r²SCAN single point, 3 runs (16 atoms): from 26 s (32 k-points, spin-polarised) to 42 s (144 k-points, spin-polarised, light settings) on 4 vCPUs (Intel Xeon), summing to 1.7 min.", "r²SCAN single point, 9 runs: from 12 s (16 atoms, 7×7×7 k-mesh) to 2.1 min (32 atoms, 108 k-points, spin-polarised, light settings) on 16 vCPUs, summing to 8.4 min.", "r²SCAN relaxation (16 atoms, 5×5×5 k-mesh, spin-polarised, 5 steps): 27 s on 16 vCPUs (AMD EPYC).", "r²SCAN single point with band energies (16 atoms, 7×7×7 k-mesh, bands at 94 k-points, spin-polarised): 66 s on 16 vCPUs (Intel Xeon).", "Together these used 2.8 vCPU-hours."]}}